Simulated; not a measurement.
{"material": "amorphous Si₆₁B₂₈Al₁₁ oxide", "nominal_atomic_percent": {"Al": 3.92, "B": 9.98, "O": 64.35, "Si": 21.75}, "how_its_cells_were_made": "The learned potential PET-MAD-S 1.6 cooled 6 melts of about 101 atoms (starting temperature 4300 to 4500 K) at 120 K/ps, with its pressure corrected to DFT's, to 45% of their starting temperature, and then to 300 K in a few ps. VASP, in r²SCAN+rVV10 without spin, then relaxed each glass's atoms and volume at 0 K. Springs kept the hot anions from pairing. So fast a quench leaves more disorder than a real glass has, and the composition may really crystallise or unmix.", "cell": "Number 2 of 6. One cell's values scatter about the glass's.", "atoms_in_the_cell": {"Al": 4, "B": 10, "O": 65, "Si": 22}, "structure": {"method": "A learned potential's quench, last relaxed in r²SCAN+rVV10 by our DFT code.", "cubic_cell_side_angstrom": 10.933, "positions_angstrom": {"Al": [[8.26, 0.85, 7.18], [6.6, 9.51, 8.08], [5.97, 1.94, 5.28], [1.04, 1.42, 0.29]], "B": [[6.14, 6.69, 1.09], [1.46, 5.62, 6.47], [2.43, 4.44, 10.61], [6.94, 8.88, 2.55], [7.64, 5.06, 8.17], [2.84, 8.5, 9.67], [9.26, 9.44, 8.47], [8.94, 3.01, 8.71], [0.76, 2.09, 7.26], [8.9, 10.46, 3.3]], "O": [[7.62, 5.98, 7.14], [2.58, 1.56, 10.49], [3.53, 9.37, 8.87], [9.73, 3.64, 9.62], [6.49, 1.43, 7.07], [5.86, 7.33, 10.89], [6.37, 2.19, 9.87], [2.48, 8.88, 0.01], [5.39, 9.53, 6.86], [2.91, 7.02, 1.93], [0.71, 0.83, 6.71], [10.11, 2.88, 4.32], [7.69, 4.87, 2.85], [1.79, 0.25, 4.39], [1.06, 4.73, 5.5], [3.71, 0.05, 2.49], [10.21, 10.19, 3.64], [10.75, 3.02, 6.87], [9.42, 7.66, 5.96], [8.09, 9.34, 3.04], [5.92, 0.88, 1.33], [0.22, 2.83, 0.82], [9.53, 6.79, 2.74], [9.43, 5.04, 5.56], [0.75, 6.75, 6.79], [3.29, 3.9, 9.68], [7.44, 2.71, 4.72], [5.77, 9.47, 2.41], [3.44, 7.79, 6.82], [5.69, 0.65, 4.1], [8.32, 0.82, 0.24], [9.0, 0.87, 5.67], [5.31, 3.38, 2.75], [6.96, 7.4, 2.15], [7.57, 6.72, 4.62], [10.08, 10.04, 1.18], [2.53, 7.23, 9.24], [2.96, 10.41, 6.52], [6.9, 7.98, 8.71], [8.12, 3.82, 7.94], [4.57, 3.01, 5.2], [8.93, 1.68, 8.51], [8.3, 10.0, 7.58], [3.36, 4.92, 3.54], [1.18, 0.63, 2.0], [2.61, 5.39, 7.18], [8.52, 0.83, 3.18], [0.91, 5.44, 2.61], [5.84, 5.41, 1.28], [1.39, 9.07, 2.43], [7.31, 3.09, 1.1], [2.84, 2.42, 3.23], [7.1, 5.44, 9.37], [4.24, 1.78, 8.37], [1.7, 2.44, 8.16], [6.09, 10.78, 9.12], [4.81, 6.29, 8.56], [9.03, 9.65, 9.79], [0.7, 9.24, 5.86], [0.47, 7.3, 0.85], [10.35, 8.74, 8.07], [9.89, 5.16, 0.76], [2.88, 4.62, 0.95], [10.9, 0.55, 10.21], [1.13, 4.72, 10.25]], "Si": [[3.87, 9.3, 7.24], [8.53, 6.32, 5.87], [8.78, 1.89, 4.45], [6.14, 6.76, 9.35], [6.97, 1.68, 0.37], [4.02, 3.44, 3.76], [8.02, 6.4, 3.13], [5.33, 0.13, 2.64], [5.76, 1.32, 8.63], [10.66, 6.16, 1.74], [3.35, 6.62, 7.95], [2.47, 0.87, 3.09], [0.23, 10.18, 2.35], [2.51, 5.47, 2.28], [9.57, 10.82, 10.76], [6.52, 4.11, 2.02], [10.69, 4.03, 10.82], [10.58, 3.9, 5.51], [1.51, 10.64, 5.89], [10.81, 8.1, 6.64], [1.86, 8.06, 1.26], [2.97, 2.38, 9.17]]}}, "density": {"method": "The volume that VASP's r²SCAN+rVV10 gave after the learned potential's quench.", "known_error": "It was 4% from the measured density (root mean square) in 45 oxide glasses and dense films.", "g_per_cm3": 2.38}, "thermal_conductivity": {"method": "Calculated by the harmonic theory of Allen and Feldman, in r²SCAN+rVV10 without spin, by our plane-wave PAW DFT code. That relaxed the cell's atoms again at its volume, to 0.003 eV/Å, and found its force constants by perturbation theory, at 500 eV and Γ. They were interpolated to 4×4×4 wavevectors, with the long-ranged forces of the Born charges. A mode's diffusivity sums its couplings to the others by the heat flux, and we gave that sum's delta function a Gaussian's standard deviation of 1.6 meV, which is four spacings of the lower half of the modes. The modes have Bose–Einstein statistics, and the structure is frozen at every temperature. Anharmonicity, the long free paths of sound waves, any electrons' heat and a film's interfaces are left out.", "known_error": "It usually reads low, and it failed its check on films. For about 55 bulk oxide glasses at room temperature, it gave a median 0.8 of the measured value, and 0.65 to 1.1 for eight in ten. About a quarter of those were measured as diffusivities, which we multiplied by our own heat capacities. For 19 oxide and nitride films the median was 0.8 too, but that range was 0.5 to 1.6, and it predicted the changes between one laboratory's films no better than assuming none. In–Zn and In–Ga–Zn oxides read 0.45 to 0.75, and no oxide of Hf or Zr could be checked. Other temperatures are nearly unchecked, and the cold values can be much lower still, as Si₃N₄'s was at 100 K.", "at_300_k_w_per_m_k": 0.815, "along_x_y_and_z_at_300_k_w_per_m_k": [0.897, 0.842, 0.706], "by_temperature_w_per_m_k": {"100 K": 0.385, "150 K": 0.544, "200 K": 0.66, "250 K": 0.747, "300 K": 0.815, "400 K": 0.91, "500 K": 0.972, "600 K": 1.01}}, "dielectric_response": {"method": "Perturbation theory in r²SCAN+rVV10 by our DFT code, on a shifted 2×2×2 mesh, with the ions' part from the harmonic modes at Γ. One soft mode can dominate that part in a cell.", "known_error": "These weren't themselves checked against measurements. In 356 oxide cells both constants were a median 2% above those of a method in VASP, whose static constant erred by about 25% against measured oxides. That one was 1.6 to 1.8 times too high for five of nine films with much La or Zr, and only 0.4 to 0.6 of the four highest measured constants, those of Nb₂O₅, SrTa₂O₆, LaLuO₃ and a bismuth borate.", "electronic_dielectric_constant": 2.31, "static_dielectric_constant": 4.29, "mean_born_charges_e": {"Al": 2.61, "B": 2.27, "O": -1.61, "Si": 3.24}}, "run_times": ["r²SCAN+rVV10 relaxation, perturbation theory with a field and Allen–Feldman sums in our DFT code (101 atoms): 355 s on 16 vCPUs (AMD EPYC)."]}